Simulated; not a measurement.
{"formula": "Sr3GeS4", "space_group": "Pmmm", "property": "orbital make-up of the electronic states", "method": {"name": "r²SCAN+rVV10, with Löwdin's projections of the states", "program": "our DFT code", "known_error": "In our tests on 61 crystals, our DFT code and VASP agreed within 0.05 eV on a centre and 1 point on a share nine times in ten, but another choice of orbitals often changes a share by 10 to 60% of itself, and typically moves a centre by 0.1 eV, or by 0.3 for an early metal's d and 0.7 for a metal's p."}, "notes": ["Our DFT code projects the states on free atoms' orbitals, made orthogonal by Löwdin's method, and our own script averages over energy, so counts and shares are approximate.", "A shell's centre is the mean energy of the middle 80% of its filled states, over all its element's atoms, and its marks are the means around their 10% and 90% points. Its count includes its share of the bonds, so a formally empty shell has one too.", "Energies are from the valence-band top, and states are counted down to −17 eV. A shell may have gaps between its marks, so its centre is a mean and needn't be a level. Weight in a distant band can pull a mark far out, and the centre too.", "The shares of the highest filled and the lowest empty state are means over any states that are degenerate with them. Those within 0.3 eV can differ, since a flatter band nearby can outweigh that state.", "The rest of the states lies in shells that aren't named, such as most elements' outer s, or in no orbital, as between the atoms. Most metals' empty p shells aren't projected on, so their neighbours' counts and shares take in part of that weight.", "The empty d shell of Sr is projected on for the shares, and not for the counts.", "The d shell of Sr is wide enough to take in part of the neighbours' states, so its weight in the filled states can be too high.", "The remaining notes are on the crystal's structure and ground state.", "The gap in r²SCAN+rVV10 is typically 20 to 30% too narrow, by our tests."], "caution": "The crystal's structure or ground state is in some doubt; see the notes after the results.", "structure": {"cell": {"a": 4.161, "b": 5.894, "c": 8.33}, "sites": [["Sr", "1a", 0, 0, 0], ["Sr", "2t", 0.5, 0.5, 0.2558], ["Ge", "1c", 0, 0, 0.5], ["S", "1e", 0, 0.5, 0], ["S", "1g", 0, 0.5, 0.5], ["S", "2s", 0.5, 0, 0.2657]], "relaxed_in": "r²SCAN+rVV10", "starting_structure": "a guess, made by putting other elements into another crystal's structure, and relaxing or resizing it with learned potentials"}, "values": {"filled_shells": {"Ge 4s": {"electrons_per_atom": 1.9, "centre_eV": -6.29, "lower_mark_eV": -9.0, "upper_mark_eV": -0.4}, "Ge 4p": {"electrons_per_atom": 1.7, "centre_eV": null, "lower_mark_eV": null, "upper_mark_eV": -1.7}, "S 3p": {"electrons_per_atom": 5.2, "centre_eV": -1.71, "lower_mark_eV": -3.1, "upper_mark_eV": -0.8}}, "shares_within_0.3_eV_of_the_valence_band_top_percent": {"S 3p": 57, "Ge 4s": 25, "Sr 4d": 13, "Ge 4p": 3, "the rest": 2}, "shares_within_0.3_eV_of_the_conduction_band_bottom_percent": {"Ge 4p": 84, "S 3p": 5, "Sr 4d": 1, "the rest": 10}, "shares_of_the_highest_filled_state_percent": {"S 3p": 60, "Ge 4s": 29, "Sr 4d": 9, "the rest": 2}, "shares_of_the_lowest_empty_state_percent": {"Ge 4p": 90, "the rest": 10}}, "ground_state": {"method": "r²SCAN+rVV10", "program": "our DFT code", "energy_above_hull_meV_per_atom": 120, "magnetic_order": "none"}, "notes_on_the_results": {"notes": ["Part of Ge 4p lies far down, among the s bands, which pull its lower mark down to −10.5 eV, and can pull its centre too, which comes out at −3.36 eV, so neither is given as a value.", "The remaining notes are on the crystal's structure and ground state.", "Another structure of this formula, one from Alexandria in space group Pmn2_1, lies 63 meV per atom below the crystal."]}, "run_times": {"this_property": ["Our DFT code, r²SCAN+rVV10 single point with density of states, 2 runs (8 atoms, 90 k-points, 910-point k-mesh for the density of states): 11 to 12 s each on 16 vCPUs (AMD EPYC).", "Of these, the runs added for the analysis of the shells (methods run: r²SCAN+rVV10) used 2.9 vCPU-minutes.", "Of these, the runs added for the analysis of the band edges (methods run: r²SCAN+rVV10) used 3.2 vCPU-minutes.", "A calculation may also rest on runs that weren't added for it."]}}